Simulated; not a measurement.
{"formula": "Sr3Al2MoO9", "space_group": "P-3m1", "property": "elastic stiffness", "method": {"name": "r²SCAN, from the stresses under strains of about 1% with the atoms relaxed, at 0 K", "program": "dft", "known_error": "In our tests of r²SCAN on semiconductors and insulators without moments, the bulk modulus was typically 6% from the measured one (167 crystals), and the shear modulus 4%, mostly too high (57)."}, "notes": ["The constants are the independent ones, in Voigt's notation, with x along a and y in the plane of a and b.", "The first three moduli are a polycrystal's, as Hill's means of Reuss's and Voigt's bounds, and they give the sound speeds and the Debye temperature. The hydrostatic bulk modulus is a single crystal's, in the limit of zero pressure. The minimum conductivity is Cahill's estimate of what vibrations alone would carry in the same solid fully disordered, at high temperature, and isn't the crystal's.", "An elastically stable crystal can still have unstable vibrations.", "The remaining notes are on the crystal's structure and ground state.", "The gap in r²SCAN is typically 20 to 30% too narrow, by our tests."], "structure": {"cell": {"a": 5.422, "c": 6.67}, "sites": [["Sr", "1a", 0, 0, 0], ["Sr", "2d", "1/3", "2/3", 0.3167], ["Al", "2d", "1/3", "2/3", 0.8526], ["Mo", "1b", 0, 0, 0.5], ["O", "3e", 0.5, 0, 0], ["O", "6i", 0.167, 0.833, 0.6651]], "relaxed_in": "r²SCAN", "starting_structure": "a calculated one from the Alexandria database"}, "values": {"bulk_modulus_GPa": 175, "shear_modulus_GPa": 108, "young_modulus_GPa": 269, "poisson_ratio": 0.24, "elastically_stable": true, "elastic_constants_GPa": {"C11": 341, "C12": 104, "C13": 81.5, "C33": 357, "C44": 95.1, "C14": 31.2}, "density_g_per_cm3": 5.44, "hydrostatic_bulk_modulus_GPa": 175, "bulk_modulus_bounds_GPa": [175, 175], "shear_modulus_bounds_GPa": [103, 113], "universal_anisotropy_index": 0.51, "bulk_over_shear_modulus": 1.62, "young_moduli_along_x_y_z_GPa": [283, 283, 327], "linear_compressibilities_along_x_y_z_per_TPa": [1.89, 1.89, 1.94], "longitudinal_sound_speed_km_per_s": 7.65, "transverse_sound_speed_km_per_s": 4.45, "mean_sound_speed_km_per_s": 4.94, "debye_temperature_K": 655, "minimum_lattice_thermal_conductivity_W_per_m_K": 1.8}, "ground_state": {"method": "r²SCAN", "program": "dft", "energy_above_hull_meV_per_atom": 2, "magnetic_order": "none"}, "run_times": {"this_property": ["r²SCAN relaxation in a fixed cell for the elastic constants, 4 runs (15 atoms, 135 k-points, 5 steps): 15 to 21 s each on 16 vCPUs (AMD EPYC), summing to 71 s."]}}